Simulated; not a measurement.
{"material": "Pm-3m LaPd₃(100) on I4₁md NbP(001)", "family": "joints between two conductors", "design": {"substrate": "NbP", "film": "LaPd3", "fit": 1}, "method": "One abrupt interface between two stoichiometric slabs in vacuum, at 0 K, with the film strained to the substrate. Indices are on the axes of each space group's standard setting. Each crystal was relaxed beforehand in r²SCAN+rVV10 in VASP. The learned potential PET-MAD ranked its faces and endings, and with D3 chose the arrangement, and but for magnetic metals and some other magnets set the film's thinning and inner displacements and each slab's far face, which DFT holds as they are. On earlier builds of our DFT code (PAW, 480 eV, dipole correction), r²SCAN+rVV10 first relaxed up to 6 Å on each side of the interface, and the same atoms of each slab alone, for up to three pairs of endings. The reported pair is the one that then had the highest work of separation less the cost of its two cuts, which is the potential's. The (001) of NbP is cut with its metal outermost. Wherever its bare slab's outer plane isn't yet wholly of P, the method starts that slab again with its outer bilayer slid and turned over, so that each Nb lies over an atom of P in the next bilayer, and each P over one of Nb. The film is then joined to the substrate again. PET-MAD, with D3, tries 48 placings of the two relaxed slabs as rigid bodies, and r²SCAN+rVV10 relaxes the best. That cell ends 0.48 J/m² below the first, so it's reported, and its positions from the learned potential are that placing's. In the reported joined cell, NbP's outer plane is wholly of P. The other bare slab is the search's own, and may not be its lowest.", "check_against_measurements": {"summary": "The works were compared with published values for 30 pairs. The 6 pairs of solid elements, whose values rest on estimated surface energies, were 0.27 J/m² off (root mean square), but the 24 of a metal on a carbide, nitride or boride, mostly measured as liquid drops and then raised by 28% (the median by which the solid metals' calculated surface energies exceed their liquids' measured surface tensions), were 1.3 J/m² too high on average, and their differences hardly beat predicting none (1.15 against 1.26 J/m²). The work functions of 41 faces, nearly all of elements, were 0.31 eV off, and 0.11 eV too low on average. Works between other compounds, and the distance, are unchecked. About a fifth of the library was added after this comparison: most of its magnets, ordered alloys and semimetals, every crystal of over 24 atoms, and those with Pr, Nd or a noble gas.", "properties": {"work of separation": {"bar": "missed, with an error in a change of 1.18 J/m², against a bar of 0.45 and 1.44 for predicting no change", "least_change_taken_as_resolved": "1.45 J/m²"}, "contact potential": {"bar": "missed, with an error in a change of 0.41 eV, against a bar of 0.30 and 0.82 for predicting no change", "least_change_taken_as_resolved": "0.45 eV"}}}, "warnings": ["Nothing tests how far the two crystals would react in time, or whether this interface could be grown. Other faces, endings or oxygen contents can give very different values."], "caution": "Some of these results are doubtful; see the notes after them.", "substrate": {"formula": "NbP", "space_group": "I4_1md", "lattice_lengths_A": [3.334, 3.334, 11.399], "face": "(001)", "cells_in_the_ending": 1, "outer_planes_before_relaxing": "Nb, P at 0.9 Å, Nb at 2.8 Å", "on_the_relaxed_bare_face": "each element's outermost atom lies at a depth of 0.0 Å for P and 0.9 Å for Nb", "bare_work_function_eV": 4.58}, "film": {"formula": "LaPd3", "space_group": "Pm-3m", "lattice_lengths_A": [4.184, 4.184, 4.184], "face": "(100)", "cells_in_the_ending": 1, "outer_planes_before_relaxing": "Pd₂, LaPd at 2.1 Å", "on_the_relaxed_bare_face": "each element's outermost atom lies at a depth of 0.0 Å for Pd and 1.9 Å for La", "note": "The lattice lengths are the unstrained crystal's, and the bare levels the strained film's.", "bare_work_function_eV": 4.81}, "fit": "5 cells of LaPd₃(100) on 8 of NbP(001), with [02-1] along [1-10], in 88.9 Å² and 140 atoms; the film is strained by +0.8% and +0.8% in the plane and −0.7% along its normal", "values": {"work_of_separation_J_per_m2": 2.98, "shortest_distance_across_A": 2.3, "contact_potential_eV": 0.23}, "standard_errors": {}, "definitions": {"work_of_separation_J_per_m2": "The energy to part the interface into two relaxed slabs, with the film still strained.", "shortest_distance_across_A": "The shortest distance between an atom of the substrate and one of the film.", "contact_potential_eV": "The film's work function less the substrate's, on the bare faces that join."}, "search": ["the learned potential PET-MAD, with D3's dispersion, relaxed 32 placings of 2 pairs of endings, and has a work of separation of 4.14 J/m² for the first joined cell, against its own bare slabs", "NbP ends, before relaxing and in one cell of its face, in Nb, P at 0.9 Å, Nb at 2.8 Å", "LaPd₃ ends, before relaxing and in one cell of its face, in Pd₂, LaPd at 2.1 Å"], "other_endings": ["ranked 1.44 J/m² behind, before the first pair was started again, was the pair with LaPd₃ ending in LaPd, Pd₂ at 2.1 Å", "only the first pair of endings was started again, so the others' values aren't given"], "bonding": "shortest distance across 2.30 Å (Pd–P, the film's atom first); contacts within 1.17 times their covalent radii and 0.7 Å of both atoms' shortest: Pd–P 19.1 per nm² at 2.30–2.71 Å, Pd–Nb 6.7 per nm² at 2.93–2.96 Å", "structure": {"cell_A": [[6.669, 6.669, 0.0], [-6.669, 6.669, 0.0], [0.0, 0.0, 38.4]], "symbols": "P Nb P Nb P Nb P Nb P Nb P Nb P Nb P Nb P Nb P Nb P Nb P Nb P Nb P Nb P Nb P Nb P Nb P Nb P Nb P Nb P Nb P Nb P Nb P Nb P Nb P Nb P Nb P Nb P Nb P Nb P Nb P Nb P Nb P Nb P Nb P Nb P Nb P Nb P Nb P Nb La Pd Pd Pd La Pd Pd Pd La Pd Pd Pd La Pd Pd Pd La Pd Pd Pd La Pd Pd Pd La Pd Pd Pd La Pd Pd Pd La Pd Pd Pd La Pd Pd Pd La Pd Pd Pd La Pd Pd Pd La Pd Pd Pd La Pd Pd Pd La Pd Pd Pd", "substrate_atoms": 80, "positions_from_the_learned_potential_A": [[-1.67, 4.99, 6.93], [0.0, 6.66, 7.81], [-3.33, 4.99, 9.75], [-1.67, 6.66, 10.71], [-3.33, 3.33, 12.6], [-1.67, 5.0, 13.55], [-1.67, 3.33, 15.44], [0.0, 5.0, 16.32], [0.0, 8.34, 19.03], [-1.66, 6.67, 18.16], [-1.67, 8.33, 6.93], [0.0, 9.99, 7.81], [-3.33, 8.33, 9.75], [-1.67, 10.0, 10.71], [-3.33, 6.67, 12.6], [-1.67, 8.34, 13.55], [-1.67, 6.67, 15.44], [-0.0, 8.34, 16.32], [0.0, 11.67, 19.03], [1.67, 6.67, 18.16], [-5.0, 8.33, 6.93], [-3.33, 9.99, 7.81], [0.0, 1.66, 9.75], [1.67, 3.33, 10.71], [0.0, 0.0, 12.6], [1.67, 1.67, 13.55], [-5.0, 6.67, 15.44], [-3.33, 8.34, 16.32], [0.0, 1.67, 19.03], [1.67, 3.33, 18.15], [1.67, 4.99, 6.93], [3.34, 6.66, 7.81], [0.0, 4.99, 9.75], [1.67, 6.66, 10.71], [-0.0, 3.33, 12.6], [1.67, 5.0, 13.55], [1.67, 3.33, 15.44], [3.33, 5.0, 16.32], [-3.33, 5.0, 19.03], [-1.66, 3.33, 18.16], [1.67, 8.33, 6.93], [3.34, 9.99, 7.81], [0.0, 8.33, 9.75], [1.67, 10.0, 10.71], [-0.0, 6.67, 12.6], [1.67, 8.34, 13.55], [1.67, 6.67, 15.44], [3.33, 8.34, 16.32], [0.0, 5.0, 19.03], [5.0, 6.67, 18.16], [1.67, 11.66, 6.93], [-3.33, 6.66, 7.81], [0.0, 11.66, 9.75], [-5.0, 6.66, 10.71], [0.0, 10.0, 12.6], [-5.0, 5.0, 13.55], [1.67, 10.0, 15.44], [-3.33, 5.0, 16.32], [3.34, 5.0, 19.03], [1.67, 10.0, 18.16], [-1.67, 11.66, 6.93], [0.0, 13.33, 7.81], [3.34, 4.99, 9.75], [5.0, 6.66, 10.71], [3.33, 3.33, 12.6], [-1.67, 11.67, 13.55], [-1.67, 10.0, 15.44], [0.0, 11.67, 16.32], [-3.33, 8.34, 19.03], [-1.66, 10.0, 18.16], [5.0, 8.33, 6.93], [0.0, 3.33, 7.81], [3.34, 8.33, 9.75], [-1.67, 3.33, 10.71], [3.33, 6.67, 12.6], [-1.67, 1.67, 13.55], [5.0, 6.67, 15.44], [0.0, 1.67, 16.32], [3.34, 8.34, 19.03], [-5.0, 6.67, 18.16], [-0.09, 9.29, 31.47], [5.24, 5.29, 31.09], [-2.09, 9.96, 29.29], [0.57, 11.29, 29.29], [-0.09, 9.29, 27.17], [5.25, 5.29, 27.19], [-2.07, 9.93, 25.16], [0.55, 11.27, 25.16], [-0.09, 9.29, 22.79], [5.16, 5.37, 23.37], [-0.98, 11.26, 20.92], [1.89, 10.19, 20.92], [2.58, 3.95, 31.47], [1.24, 6.62, 31.09], [0.58, 4.62, 29.29], [3.24, 5.96, 29.29], [2.58, 3.96, 27.17], [1.25, 6.62, 27.19], [0.59, 4.56, 25.16], [3.25, 5.96, 25.22], [2.72, 3.83, 22.88], [1.33, 6.55, 23.37], [0.7, 4.5, 21.08], [3.25, 5.96, 21.13], [-5.42, 6.62, 31.47], [-0.09, 2.62, 31.09], [5.91, 7.29, 29.29], [1.91, 1.96, 29.29], [-5.42, 6.63, 27.17], [-0.09, 2.62, 27.19], [5.91, 7.35, 25.16], [1.85, 1.95, 25.16], [-5.55, 6.49, 22.88], [-0.09, 2.62, 23.13], [5.8, 7.41, 21.08], [1.79, 1.84, 21.08], [3.91, 7.95, 31.47], [2.58, 10.62, 31.09], [1.91, 8.63, 29.29], [-2.09, 3.29, 29.29], [3.92, 7.96, 27.17], [2.58, 10.63, 27.19], [1.89, 8.65, 25.16], [-2.03, 3.3, 25.16], [3.78, 8.09, 22.88], [-4.01, 4.04, 23.37], [0.81, 7.32, 20.92], [-1.96, 3.41, 21.08], [-1.42, 5.29, 31.47], [-2.76, 7.96, 31.09], [-3.43, 5.96, 29.29], [-0.76, 7.29, 29.29], [-1.42, 5.29, 27.17], [-2.76, 7.96, 27.19], [-3.42, 5.96, 25.22], [-0.72, 7.31, 25.16], [-1.29, 5.43, 22.89], [-2.83, 7.88, 23.37], [-3.42, 5.96, 21.13], [-2.06, 8.4, 20.92]], "relaxed_positions_A": [[-1.67, 4.99, 6.93], [0.0, 6.66, 7.81], [-3.33, 4.99, 9.75], [-1.67, 6.66, 10.71], [-3.33, 3.33, 12.6], [-1.67, 5.0, 13.55], [-1.68, 3.33, 15.43], [-0.01, 5.0, 16.32], [0.0, 8.4, 19.15], [-1.67, 6.68, 18.21], [-1.67, 8.33, 6.93], [0.0, 9.99, 7.81], [-3.33, 8.33, 9.75], [-1.67, 10.0, 10.71], [-3.33, 6.67, 12.6], [-1.67, 8.34, 13.55], [-1.67, 6.67, 15.45], [-0.01, 8.33, 16.34], [-0.03, 11.65, 18.99], [1.65, 6.67, 18.16], [-5.0, 8.33, 6.93], [-3.33, 9.99, 7.81], [0.0, 1.66, 9.75], [1.67, 3.33, 10.71], [0.0, 0.0, 12.6], [1.67, 1.67, 13.55], [-5.02, 6.67, 15.44], [-3.35, 8.33, 16.3], [-0.04, 1.65, 19.07], [1.63, 3.33, 18.18], [1.67, 4.99, 6.93], [3.34, 6.66, 7.81], [0.0, 4.99, 9.75], [1.67, 6.66, 10.71], [0.0, 3.33, 12.6], [1.67, 5.0, 13.55], [1.66, 3.33, 15.45], [3.32, 5.0, 16.33], [-3.34, 5.02, 19.01], [-1.69, 3.33, 18.13], [1.67, 8.33, 6.93], [3.34, 9.99, 7.81], [0.0, 8.33, 9.75], [1.67, 10.0, 10.71], [0.0, 6.67, 12.6], [1.67, 8.34, 13.55], [1.66, 6.67, 15.44], [3.32, 8.34, 16.32], [-0.03, 5.0, 19.05], [4.96, 6.66, 18.22], [1.67, 11.66, 6.93], [-3.33, 6.66, 7.81], [0.0, 11.66, 9.75], [-5.0, 6.66, 10.71], [0.0, 10.0, 12.6], [-5.0, 5.0, 13.55], [1.65, 10.0, 15.45], [-3.34, 5.01, 16.3], [3.27, 4.92, 19.12], [1.65, 10.0, 18.2], [-1.67, 11.66, 6.93], [0.0, 13.33, 7.81], [3.34, 4.99, 9.75], [5.0, 6.66, 10.71], [3.33, 3.33, 12.6], [-1.67, 11.67, 13.55], [-1.68, 10.0, 15.44], [-0.01, 11.67, 16.31], [-3.38, 8.35, 18.98], [-1.69, 9.99, 18.12], [5.0, 8.33, 6.93], [0.0, 3.33, 7.81], [3.34, 8.33, 9.75], [-1.67, 3.33, 10.71], [3.33, 6.67, 12.6], [-1.67, 1.67, 13.55], [4.98, 6.67, 15.45], [-0.02, 1.66, 16.32], [3.32, 8.34, 19.08], [-5.03, 6.66, 18.16], [0.14, 9.35, 31.47], [5.47, 5.35, 31.09], [-1.87, 10.02, 29.29], [0.8, 11.35, 29.29], [0.14, 9.35, 27.18], [5.47, 5.35, 27.2], [-1.87, 10.01, 25.06], [0.77, 11.29, 25.16], [0.18, 9.32, 22.77], [5.5, 5.37, 23.26], [-1.63, 11.4, 20.7], [1.13, 11.48, 20.97], [2.8, 4.01, 31.47], [1.47, 6.68, 31.09], [0.8, 4.68, 29.29], [3.47, 6.02, 29.29], [2.81, 4.02, 27.18], [1.47, 6.68, 27.2], [0.84, 4.68, 25.1], [3.45, 5.99, 25.1], [2.79, 4.04, 22.71], [1.5, 6.68, 23.18], [-0.25, 3.4, 20.7], [3.05, 6.7, 20.73], [-5.2, 6.68, 31.47], [0.13, 2.68, 31.09], [6.14, 7.35, 29.29], [2.13, 2.02, 29.29], [-5.19, 6.68, 27.18], [0.14, 2.68, 27.2], [6.1, 7.36, 25.2], [2.17, 2.08, 25.16], [-5.2, 6.68, 23.21], [0.19, 2.63, 23.25], [6.09, 7.25, 21.09], [1.98, 1.78, 20.88], [4.14, 8.01, 31.47], [2.8, 10.68, 31.09], [2.14, 8.68, 29.29], [-1.87, 3.35, 29.29], [4.14, 8.02, 27.18], [2.8, 10.68, 27.2], [2.11, 8.69, 25.11], [-1.86, 3.36, 25.14], [4.14, 8.09, 23.05], [-3.88, 4.06, 23.24], [0.22, 6.6, 20.71], [-3.2, 3.34, 20.68], [-1.2, 5.34, 31.47], [-2.53, 8.02, 31.09], [-3.2, 6.02, 29.29], [-0.53, 7.35, 29.29], [-1.19, 5.35, 27.18], [-2.53, 8.02, 27.2], [-3.15, 6.01, 25.19], [-0.51, 7.37, 25.09], [-1.18, 5.31, 23.01], [-2.57, 8.0, 23.24], [-3.08, 6.13, 21.04], [-1.83, 8.55, 20.7]], "largest_force_eV_per_A": 0.037}, "notes_on_the_results": {"warnings": ["The joined cell has rearranged, moving an atom of Nb in NbP by 2.0 Å and an atom of Pd in LaPd₃ by 3.0 Å, and another search could end elsewhere.", "Alone, the slab of NbP has rearranged, moving an atom of Nb by 2.0 Å, much as in the joined cell. Its bare levels are that slab's, and the work is measured against it.", "Alone, the slab of LaPd₃ has rearranged, moving an atom of Pd by 1.6 Å. Its bare levels are that slab's, and the work is measured against it.", "The new slab is one more start, and not a search of the face's reconstructions, and the second joined cell is one more placing. A lower joined cell would have a higher work, and could have another line-up and dipole. The comparison with measurements had each search's own bare slabs and joined cell, so it doesn't test a work that is found this way.", "The pairs of endings were ranked before this one was started again, and another could come first if it were too. The standard errors don't allow for that, or for a tie between endings."]}, "run_times": ["structure search with the learned potential PET-MAD and D3 (140 atoms): 193 s on 16 vCPUs (AMD EPYC).", "r²SCAN+rVV10 relaxation of a slab in our DFT code, 5 runs (60 to 140 atoms): 69 to 370 s each on 16 vCPUs (AMD EPYC).", "r²SCAN+rVV10 single point of a slab in our DFT code, 5 runs (60 to 140 atoms): 85 to 385 s each on 16 vCPUs (AMD EPYC, Intel Xeon).", "r²SCAN+rVV10 single point of a slab in our DFT code, 2 runs (140 atoms): 230 to 250 s each on 16 vCPUs (AMD EPYC, Intel Xeon).", "r²SCAN+rVV10 single point of a slab in our DFT code, 3 runs (60 to 80 atoms): 50 to 398 s each on 8 vCPUs (AMD EPYC, Intel Xeon).", "r²SCAN+rVV10 relaxation of a slab in our DFT code (80 atoms): 89 s on 8 vCPUs (AMD EPYC).", "search of a film's placings with the learned potential PET-MAD and D3 (140 atoms): 62 s on 16 vCPUs (Intel Xeon).", "r²SCAN+rVV10 relaxation of a slab in our DFT code (140 atoms): 286 s on 16 vCPUs (AMD EPYC)."]}